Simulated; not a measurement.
{"formula": "Rh6IrGa", "space_group": "P4/mmm", "property": "plasma frequency and Fermi velocity", "method": {"name": "r²SCAN", "program": "The DFT code and BoltzTraP2 26.3.1", "known_error": "In our tests on 28 metals, its plasma frequencies missed the measured ones by 13% in the median and were mostly too high, most of all in the magnets Fe and FeSn, at 1.7 and 2.6 times the measured."}, "notes": ["BoltzTraP2 interpolated the bands from 2907 irreducible k-points. The sums over the Fermi surface are at 300 K, without spin–orbit coupling. The plasma frequency is Drude's, unscreened. All electrons are taken to have one mean free path λ, which isn't calculated. Correlations that make electrons heavier are left out."], "structure": {"cell": {"a": 3.804, "c": 7.63}, "sites": [["Rh", "1a", 0, 0, 0], ["Rh", "1b", 0, 0, 0.5], ["Rh", "4i", 0, 0.5, 0.2465], ["Ir", "1c", 0.5, 0.5, 0], ["Ga", "1d", 0.5, 0.5, 0.5]], "relaxed_in": "r²SCAN", "starting_structure": "a calculated one from the Alexandria database"}, "values": {"plasma_frequency_eV": 5.22, "rms_fermi_velocity_1e5_m_per_s": 4.22, "resistivity_times_mean_free_path_1e-16_ohm_m2": 8.42, "lowest_plasma_frequency_eV": 3.8, "highest_plasma_frequency_eV": 5.8, "resistivity_times_mean_free_path_along_best_axis_1e-16_ohm_m2": 7.03, "resistivity_times_mean_free_path_along_worst_axis_1e-16_ohm_m2": 13.9}, "ground_state": {"method": "r²SCAN", "program": "dft", "energy_above_hull_meV_per_atom": 10, "magnetic_order": "none"}, "notes_on_the_results": {"notes": ["The plasma frequency is 5.80 eV in the ab plane and 3.80 along c, with a root mean square of 5.22. On their own k-mesh, these sums have 0.81 states per eV and atom at the Fermi level.", "The resistivity times λ is 7.03 × 10⁻¹⁶ Ω m² in the ab plane and 13.9 along c, with a harmonic mean of 8.42."]}, "run_times": {"this_property": ["r²SCAN single point with band energies, 2 runs (8 atoms, 384 k-points): 26 s (bands at 75 k-points) and 31 s (bands at 175 k-points) on 4 vCPUs (Intel Xeon).", "r²SCAN single point with band energies, 9 runs (8 atoms, 384 k-points): from 8 s (bands at 320 k-points) to 27 s (bands at 969 k-points) on 16 vCPUs, summing to 2.4 min.", "BoltzTraP2, band interpolation and Boltzmann transport, 5 runs (8 atoms): from 5 s (11 bands, 75 irreducible k-points) to 61 s (11 bands, 2,907 irreducible k-points) on 4 vCPUs (Intel Xeon), summing to 88 s.", "Together these used 49 vCPU-minutes."]}}